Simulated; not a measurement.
{"formula": "Cs3Cu2MnCl8", "space_group": "P2_1/m", "property": "Bader charges", "method": {"name": "r²SCAN+U+rVV10 (U = 1.7 eV on Mn), with Bader's analysis of the density", "program": "our DFT code", "known_error": "In our tests on over 100 crystals, our DFT code's and VASP's mean charges of an element differed by 0.01 e in the median, and by about 0.3 e at most, in perchlorates, where our DFT code's match a calculation with all the electrons."}, "notes": ["Sites are numbered by element in the order of the structure's list, and are given only where an element's atoms differ by 0.05 e or more.", "A Bader charge is not an oxidation state: in a salt it's usually smaller, and in an alloy it also counts how the atoms share the space.", "Our own script averages the atoms' charges, and gives any maximum of the density on a bond between two like atoms of a non-metal or metalloid to those atoms.", "Electrons between the atoms, as in an electride, count as an atom's unless the density has a maximum there.", "The remaining notes are on the crystal's structure and ground state.", "r²SCAN binds monovalent Cu in halides too weakly against divalent Cu and the metal, by 0.3 to 0.5 eV for each Cu atom in our tests against measurement. So it makes the real CuCl, CuBr and CuI unstable, and halides with less Cu too stable.", "r²SCAN+U+rVV10 can choose the wrong magnetic order, or give one to a crystal that really has none."], "caution": "The crystal's structure or ground state is in some doubt; see the notes after the results.", "structure": {"cell": {"a": 9.232, "b": 7.083, "c": 12.373, "beta": 91.35}, "sites": [["Cs", "2e", 0.0103, 0.25, 0.2646], ["Cs", "2e", 0.3467, 0.25, 0.9165], ["Cs", "2e", 0.6471, 0.25, 0.591], ["Cu", "2e", 0.2223, 0.25, 0.5856], ["Cu", "2e", 0.7763, 0.25, 0.9204], ["Mn", "2e", 0.5057, 0.25, 0.251], ["Cl", "2e", 0.3493, 0.25, 0.4125], ["Cl", "2e", 0.6792, 0.25, 0.0851], ["Cl", "2e", 0.9912, 0.25, 0.8521], ["Cl", "2e", 0.9937, 0.25, 0.5435], ["Cl", "4f", 0.327, 0.5041, 0.6698], ["Cl", "4f", 0.3452, 0.0098, 0.1629]], "relaxed_in": "r²SCAN+U+rVV10 (U = 1.7 eV on Mn)", "starting_structure": "a calculated one from the Alexandria database"}, "values": {"mean_charges_e": {"Cs": 0.88, "Cu": 0.82, "Mn": 1.47, "Cl": -0.72}, "charges_of_unlike_sites_e": {"Cl1": -0.75, "Cl2": -0.72, "Cl3": -0.69, "Cl4": -0.68, "Cl5": -0.72, "Cl6": -0.73}, "mean_basin_volumes_Å3": {"Cs": 36.9, "Cu": 14.2, "Mn": 11.1, "Cl": 30.9}}, "ground_state": {"method": "r²SCAN+U+rVV10", "program": "our DFT code", "energy_above_hull_meV_per_atom": 42, "magnetic_order": "ferrimagnetic", "kind_of_order_is_decided_in_this_method": false}, "notes_on_the_results": {"notes": ["The remaining notes are on the crystal's structure and ground state.", "The crystal's relaxation began in space group P-3m1 with 14 atoms in the primitive cell, and didn't keep that symmetry.", "The magnetic order is undecided, since an order that lay near or below parallel spins in rougher runs has no final run on this structure.", "The ground state's Fermi level lies about 0.2 eV below a gap of about 3.0 eV, with 2 holes between them for every 28 atoms.", "The crystal comes out as a metal with its U, which suits insulators: a U favours moments, and an order of charges or orbitals that would open a gap can be missed."]}, "run_times": {"this_property": ["Our DFT code, r²SCAN+U+rVV10 single point with Bader charges (56 atoms, 72 k-points, spin-polarised): 14 min on 32 vCPUs (Intel Xeon)."]}}